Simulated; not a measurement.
{"material": "amorphous Y₀.₈B₀.₂O₁.₅ on GaN", "family": "amorphous insulators on GaN and silicon carbide", "design": {"channel": "GaN", "host": "Y", "guest": "B", "share": 0.2, "nitrogen": 0}, "what": "one cell of amorphous Y₀.₈B₀.₂O₁.₅", "formula": "Y32B8O60", "method": "Quenched from the melt with the learned potential PET-MAD, which also gave the vibrations, and relaxed with its cell in r²SCAN (our DFT code). The gap with vibrations is from one snapshot, so its difference from the gap at rest is noisy. A gap is at Γ. It passes over one filled level for every 20 anions, and up to as many empty ones that are spread over fewer than ten atoms. The optical permittivity is from r²SCAN in VASP.", "check_against_measurements": {"summary": "Barriers for holes were compared with 18 photoemission values from three groups, mostly of simple oxides on GaN. A change of insulator within one group's values was 0.63 eV off, against 1.03 eV for predicting no change, but among the metal oxides alone it was hardly better than predicting no change. Barriers for electrons failed the same check (1.6 eV off, no better than no change), and oxynitrides, the interface's own dipole and the other properties are unchecked.", "properties": {"barrier for holes": {"bar": "missed, with an error in a change of 0.63 eV, where 0.5 was allowed and predicting no change gives 1.03", "least_change_taken_as_resolved": "0.65 eV"}}, "failed": {"barrier for electrons": "an error in a change of 1.63 eV, against a bar of 0.50 and 1.60 for predicting no change"}}, "known_limit": "Against 12 measured cases on GaN and SiC, ten of this method's conduction edges were within about 0.8 eV, as often high as low. MgO's was about 3 eV too low, and that of an oxide of Al and Ti 1.5 eV too high. So a change in the barrier for electrons between insulators was no better than predicting none.", "caveats": ["By our own rule, a cell is partly crystallised if its cations' strongest Bragg peak is over half a perfect crystal's. Glassy ones have 0.15 to 0.4 of it, and some lie between.", "The hybrid's gaps of these glasses can miss those of real films by about 2 eV either way. Silica's is 9.9 eV against a measured 8.9 (Afanas'ev and Stesmans, 2000), and MgO's barriers on GaN are 2.3 eV for holes and 0.1 for electrons, against a measured 1.2 and 2.8 (Supardan and colleagues, 2019)."], "quench_ps": 13.8, "partly_crystallised": false, "density_g_cm3": 4.721, "optical_permittivity_zz": 3.555, "gap_ev": {"r2scan": 4.352, "hse06": 5.371, "dielectric_dependent_pbe0": 6.394, "dielectric_dependent_pbe0_with_vibrations": 6.284}, "cations": {"B": {"anions_around": 3.0, "median_bond_angstrom": 1.38}, "Y": {"anions_around": 6.562, "median_bond_angstrom": 2.321}}, "largest_force_left_ev_angstrom": 0.021, "structure_from_learned_potential": {"lattice_angstrom": [[11.089, 0.0, 0.0], [0.0, 11.089, 0.0], [0.0, 0.0, 11.089]], "sites_fractional": [["O", 0.9566, 0.0383, 0.7417], ["Y", 0.8459, 0.7512, 0.5882], ["Y", 0.3729, 0.7142, 0.005], ["O", 0.0413, 0.9605, 0.2209], ["B", 0.3202, 0.8862, 0.4618], ["O", 0.9399, 0.8383, 0.955], ["Y", 0.3237, 0.7213, 0.6945], ["B", 0.4376, 0.2621, 0.272], ["O", 0.1151, 0.1205, 0.976], ["Y", 0.5224, 0.0068, 0.8681], ["Y", 0.8283, 0.9917, 0.8977], ["O", 0.2074, 0.1113, 0.7461], ["O", 0.5153, 0.5996, 0.9242], ["O", 0.6803, 0.1099, 0.7915], ["O", 0.3701, 0.5836, 0.1631], ["Y", 0.7836, 0.7265, 0.0311], ["O", 0.1249, 0.6196, 0.6317], ["O", 0.3799, 0.5196, 0.6545], ["Y", 0.4043, 0.4341, 0.8459], ["O", 0.6162, 0.0549, 0.0578], ["O", 0.1835, 0.814, 0.2775], ["Y", 0.0955, 0.6722, 0.4189], ["O", 0.427, 0.8924, 0.397], ["O", 0.6743, 0.0292, 0.2609], ["O", 0.6463, 0.1157, 0.5038], ["O", 0.2789, 0.7732, 0.4958], ["O", 0.9887, 0.8572, 0.4918], ["O", 0.3933, 0.2179, 0.7973], ["O", 0.673, 0.8542, 0.9213], ["Y", 0.7002, 0.2377, 0.3305], ["Y", 0.7197, 0.2937, 0.8482], ["Y", 0.266, 0.2236, 0.0518], ["O", 0.34, 0.2716, 0.5258], ["O", 0.3338, 0.3973, 0.0229], ["O", 0.2628, 0.6135, 0.8584], ["O", 0.8539, 0.2672, 0.6853], ["Y", 0.397, 0.7007, 0.3174], ["O", 0.0881, 0.3374, 0.1032], ["Y", 0.0867, 0.7024, 0.8654], ["Y", 0.5454, 0.4746, 0.097], ["O", 0.7331, 0.5537, 0.1411], ["O", 0.031, 0.4276, 0.6291], ["O", 0.4626, 0.8076, 0.1603], ["Y", 0.5021, 0.1956, 0.6172], ["B", 0.1614, 0.9347, 0.2471], ["O", 0.3723, 0.0533, 0.0075], ["Y", 0.2201, 0.9685, 0.9052], ["Y", 0.7503, 0.6183, 0.3339], ["B", 0.7045, 0.034, 0.1391], ["O", 0.0691, 0.154, 0.5206], ["Y", 0.8008, 0.0916, 0.6218], ["Y", 0.8239, 0.4353, 0.5827], ["O", 0.8809, 0.1234, 0.4158], ["Y", 0.8537, 0.9272, 0.3234], ["O", 0.2592, 0.9867, 0.4928], ["O", 0.8792, 0.1872, 0.9392], ["Y", 0.0401, 0.7604, 0.1352], ["Y", 0.4613, 0.9937, 0.1921], ["O", 0.0554, 0.5811, 0.233], ["O", 0.2416, 0.532, 0.3981], ["O", 0.4549, 0.1531, 0.3257], ["O", 0.7371, 0.8073, 0.4321], ["Y", 0.6141, 0.717, 0.7912], ["Y", 0.9224, 0.4507, 0.1058], ["O", 0.3162, 0.2888, 0.2463], ["O", 0.8549, 0.7622, 0.2165], ["B", 0.8685, 0.5429, 0.8452], ["O", 0.8238, 0.0103, 0.1138], ["Y", 0.1009, 0.9741, 0.6157], ["B", 0.2733, 0.2149, 0.7649], ["Y", 0.5521, 0.5286, 0.553], ["B", 0.0373, 0.5418, 0.6669], ["Y", 0.9737, 0.1599, 0.1252], ["Y", 0.0178, 0.2254, 0.8026], ["O", 0.5099, 0.7303, 0.6219], ["O", 0.9104, 0.5987, 0.4679], ["O", 0.9725, 0.6157, 0.0057], ["O", 0.4805, 0.0076, 0.6694], ["Y", 0.2469, 0.1569, 0.3932], ["O", 0.4144, 0.835, 0.8487], ["O", 0.166, 0.8474, 0.7512], ["Y", 0.2189, 0.4665, 0.2012], ["O", 0.6083, 0.3637, 0.6721], ["O", 0.7735, 0.6158, 0.8656], ["O", 0.5709, 0.3593, 0.9488], ["O", 0.9477, 0.591, 0.7465], ["B", 0.0005, 0.1626, 0.4171], ["O", 0.0593, 0.2018, 0.3165], ["O", 0.8836, 0.4284, 0.8833], ["O", 0.2499, 0.0198, 0.2343], ["O", 0.5563, 0.6094, 0.3721], ["Y", 0.5794, 0.9047, 0.5381], ["O", 0.2125, 0.3245, 0.7679], ["O", 0.1884, 0.8029, 0.0097], ["Y", 0.2337, 0.4255, 0.5716], ["O", 0.831, 0.2872, 0.1896], ["O", 0.7165, 0.5997, 0.6306], ["O", 0.7362, 0.8897, 0.6722], ["O", 0.5325, 0.333, 0.2423], ["O", 0.7195, 0.4151, 0.4248]]}, "structure_after_r2scan": {"lattice_angstrom": [[11.034, 0.008, 0.046], [0.008, 11.015, 0.265], [0.046, 0.265, 11.269]], "sites_fractional": [["O", 0.9579, 0.0313, 0.7453], ["Y", 0.8464, 0.7512, 0.5856], ["Y", 0.3774, 0.714, 0.0069], ["O", 0.0383, 0.963, 0.2168], ["B", 0.3212, 0.8805, 0.4593], ["O", 0.9441, 0.8398, 0.9672], ["Y", 0.3189, 0.7184, 0.6994], ["B", 0.4392, 0.2575, 0.2768], ["O", 0.1141, 0.1227, 0.9749], ["Y", 0.5179, 0.0127, 0.8706], ["Y", 0.8291, 0.9949, 0.9045], ["O", 0.2106, 0.1071, 0.7456], ["O", 0.5191, 0.6017, 0.9247], ["O", 0.6832, 0.1045, 0.7904], ["O", 0.382, 0.5768, 0.1637], ["Y", 0.7828, 0.7201, 0.0326], ["O", 0.1385, 0.616, 0.6211], ["O", 0.378, 0.5166, 0.6627], ["Y", 0.3977, 0.4322, 0.8527], ["O", 0.6109, 0.0615, 0.0581], ["O", 0.1833, 0.8181, 0.2779], ["Y", 0.0992, 0.6748, 0.4209], ["O", 0.4266, 0.8882, 0.3915], ["O", 0.6709, 0.0308, 0.2586], ["O", 0.6469, 0.1151, 0.5025], ["O", 0.281, 0.7665, 0.4955], ["O", 0.9924, 0.8594, 0.494], ["O", 0.3989, 0.2124, 0.7932], ["O", 0.6717, 0.8611, 0.9271], ["Y", 0.7053, 0.238, 0.3352], ["Y", 0.7162, 0.2917, 0.8383], ["Y", 0.2586, 0.2142, 0.0662], ["O", 0.3379, 0.2696, 0.5251], ["O", 0.3354, 0.3879, 0.0295], ["O", 0.2613, 0.6092, 0.865], ["O", 0.8583, 0.2546, 0.6739], ["Y", 0.3956, 0.6942, 0.3173], ["O", 0.0868, 0.341, 0.1129], ["Y", 0.0814, 0.6954, 0.88], ["Y", 0.5492, 0.4664, 0.0919], ["O", 0.7283, 0.5535, 0.1485], ["O", 0.0326, 0.4307, 0.6367], ["O", 0.4591, 0.8076, 0.1595], ["Y", 0.5031, 0.1954, 0.6136], ["B", 0.1588, 0.9399, 0.2452], ["O", 0.3653, 0.0501, 0.0095], ["Y", 0.2155, 0.9662, 0.9073], ["Y", 0.7466, 0.6204, 0.3396], ["B", 0.7001, 0.0405, 0.1378], ["O", 0.0659, 0.1495, 0.5191], ["Y", 0.801, 0.082, 0.6214], ["Y", 0.8259, 0.4301, 0.5842], ["O", 0.8792, 0.1163, 0.4151], ["Y", 0.8496, 0.9294, 0.3186], ["O", 0.2627, 0.9809, 0.4951], ["O", 0.8806, 0.1955, 0.9307], ["Y", 0.0376, 0.7637, 0.1401], ["Y", 0.4589, 0.9923, 0.1934], ["O", 0.0595, 0.5813, 0.2431], ["O", 0.2487, 0.5329, 0.3954], ["O", 0.4513, 0.1451, 0.3303], ["O", 0.735, 0.8108, 0.4317], ["Y", 0.6139, 0.7358, 0.7917], ["Y", 0.9273, 0.4585, 0.1488], ["O", 0.3182, 0.2896, 0.2523], ["O", 0.8504, 0.7626, 0.2171], ["B", 0.8543, 0.5623, 0.8047], ["O", 0.8202, 0.0171, 0.112], ["Y", 0.1014, 0.9684, 0.6186], ["B", 0.2775, 0.2103, 0.7651], ["Y", 0.5507, 0.5378, 0.5677], ["B", 0.0431, 0.5484, 0.6613], ["Y", 0.9693, 0.1651, 0.1179], ["Y", 0.0192, 0.2224, 0.7897], ["O", 0.5068, 0.7328, 0.6281], ["O", 0.9138, 0.6035, 0.4688], ["O", 0.9659, 0.6076, 0.0218], ["O", 0.4859, 0.0061, 0.6698], ["Y", 0.2457, 0.1558, 0.3972], ["O", 0.4115, 0.8396, 0.851], ["O", 0.162, 0.8405, 0.7583], ["Y", 0.2259, 0.4652, 0.203], ["O", 0.6157, 0.3593, 0.6587], ["O", 0.7883, 0.6508, 0.851], ["O", 0.571, 0.3594, 0.9412], ["O", 0.9582, 0.6119, 0.7323], ["B", 0.9985, 0.1573, 0.4153], ["O", 0.058, 0.1975, 0.3151], ["O", 0.8484, 0.4432, 0.8162], ["O", 0.2456, 0.0289, 0.2324], ["O", 0.555, 0.6117, 0.3859], ["Y", 0.5764, 0.9083, 0.533], ["O", 0.2157, 0.32, 0.7682], ["O", 0.1892, 0.7941, 0.0144], ["Y", 0.2368, 0.4262, 0.5728], ["O", 0.8294, 0.284, 0.1877], ["O", 0.7211, 0.5975, 0.633], ["O", 0.73, 0.8835, 0.6674], ["O", 0.5361, 0.3277, 0.2459], ["O", 0.7427, 0.4152, 0.4132]]}, "run_times": ["r²SCAN and HSE06 on the channel's crystal in our DFT code (4 atoms): 11 s on 16 vCPUs (Intel Xeon).", "melt, quench and vibrations of the glass with PET-MAD, 6 runs (100 atoms): 907 to 968 s each on 4 vCPUs (Intel Xeon).", "r²SCAN relaxation of the glass in our DFT code, 6 runs (100 atoms): 92 to 464 s each on 16 vCPUs (AMD EPYC, Intel Xeon).", "levels of the glass in our DFT code, once with HSE06 and twice with dielectric-dependent PBE0, 6 runs (100 atoms): 196 to 310 s each on 16 vCPUs (AMD EPYC, Intel Xeon).", "melt and quench of the insulator on the channel with PET-MAD, 10 runs (287 atoms): 517 to 1,696 s each on 16 vCPUs (AMD EPYC, Intel Xeon).", "r²SCAN relaxation of the stack in our DFT code, 10 runs (377 atoms): 477 to 1,384 s each on 16 vCPUs (Intel Xeon)."]}